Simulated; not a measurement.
{"material": "amorphous Ti₀.₆Nb₀.₄O₂.₂ on GaN", "family": "amorphous insulators on GaN and silicon carbide", "design": {"channel": "GaN", "host": "Ti", "guest": "Nb", "share": 0.4, "nitrogen": 0}, "what": "one cell of amorphous Ti₀.₆Nb₀.₄O₂.₂", "formula": "Nb12Ti18O66", "method": "Quenched from the melt with the learned potential PET-MAD, which also gave the vibrations, and relaxed with its cell in r²SCAN (our DFT code). The gap with vibrations is from one snapshot, so its difference from the gap at rest is noisy. A gap is at Γ. It passes over one filled level for every 20 anions, and up to as many empty ones that are spread over fewer than ten atoms. The optical permittivity is from r²SCAN in VASP.", "check_against_measurements": {"summary": "Barriers for holes were compared with 18 photoemission values from three groups, mostly of simple oxides on GaN. A change of insulator within one group's values was 0.63 eV off, against 1.03 eV for predicting no change, but among the metal oxides alone it was hardly better than predicting no change. Barriers for electrons failed the same check (1.6 eV off, no better than no change), and oxynitrides, the interface's own dipole and the other properties are unchecked.", "properties": {"barrier for holes": {"bar": "missed, with an error in a change of 0.63 eV, where 0.5 was allowed and predicting no change gives 1.03", "least_change_taken_as_resolved": "0.65 eV"}}, "failed": {"barrier for electrons": "an error in a change of 1.63 eV, against a bar of 0.50 and 1.60 for predicting no change"}}, "known_limit": "Against 12 measured cases on GaN and SiC, ten of this method's conduction edges were within about 0.8 eV, as often high as low. MgO's was about 3 eV too low, and that of an oxide of Al and Ti 1.5 eV too high. So a change in the barrier for electrons between insulators was no better than predicting none.", "caveats": ["By our own rule, a cell is partly crystallised if its cations' strongest Bragg peak is over half a perfect crystal's. Glassy ones have 0.15 to 0.4 of it, and some lie between.", "The hybrid's gaps of these glasses can miss those of real films by about 2 eV either way. Silica's is 9.9 eV against a measured 8.9 (Afanas'ev and Stesmans, 2000), and MgO's barriers on GaN are 2.3 eV for holes and 0.1 for electrons, against a measured 1.2 and 2.8 (Supardan and colleagues, 2019)."], "quench_ps": 14.4, "partly_crystallised": false, "density_g_cm3": 3.309, "optical_permittivity_zz": 3.872, "gap_ev": {"r2scan": 3.311, "hse06": 4.372, "dielectric_dependent_pbe0": 5.211, "dielectric_dependent_pbe0_with_vibrations": 5.092}, "cations": {"Nb": {"anions_around": 5.583, "median_bond_angstrom": 1.943}, "Ti": {"anions_around": 4.778, "median_bond_angstrom": 1.866}}, "largest_force_left_ev_angstrom": 0.017, "structure_from_learned_potential": {"lattice_angstrom": [[11.595, 0.0, 0.0], [0.0, 11.595, 0.0], [0.0, 0.0, 11.595]], "sites_fractional": [["Nb", 0.8547, 0.3143, 0.2213], ["O", 0.1155, 0.2969, 0.9898], ["O", 0.4837, 0.8902, 0.108], ["O", 0.7969, 0.7314, 0.858], ["Nb", 0.0504, 0.2071, 0.8422], ["Ti", 0.6005, 0.5248, 0.2674], ["Ti", 0.7555, 0.4178, 0.4778], ["Ti", 0.0297, 0.0702, 0.3017], ["O", 0.4495, 0.4097, 0.966], ["O", 0.8608, 0.3429, 0.3795], ["O", 0.7685, 0.5214, 0.857], ["Ti", 0.4935, 0.9575, 0.2974], ["O", 0.6599, 0.3227, 0.8482], ["O", 0.7225, 0.8305, 0.4841], ["O", 0.1447, 0.8054, 0.1538], ["Ti", 0.5202, 0.387, 0.8236], ["Ti", 0.2047, 0.132, 0.0605], ["O", 0.3065, 0.7573, 0.9773], ["Nb", 0.8071, 0.5226, 0.0327], ["O", 0.8869, 0.9376, 0.8889], ["O", 0.9586, 0.9022, 0.0894], ["O", 0.9965, 0.3457, 0.7689], ["O", 0.1744, 0.5379, 0.099], ["O", 0.2253, 0.2267, 0.5793], ["O", 0.9862, 0.5942, 0.718], ["Nb", 0.6117, 0.7749, 0.0978], ["O", 0.8073, 0.4412, 0.6289], ["O", 0.889, 0.1843, 0.8972], ["Ti", 0.9178, 0.0335, 0.0001], ["Nb", 0.9064, 0.6007, 0.2769], ["Nb", 0.4612, 0.3134, 0.092], ["O", 0.6141, 0.9836, 0.6527], ["O", 0.9052, 0.9677, 0.2946], ["O", 0.293, 0.0088, 0.0188], ["Nb", 0.5254, 0.0629, 0.7672], ["Nb", 0.7262, 0.2063, 0.9582], ["O", 0.2003, 0.7378, 0.7079], ["Ti", 0.1266, 0.1085, 0.5764], ["O", 0.7901, 0.347, 0.0521], ["O", 0.427, 0.8199, 0.623], ["Ti", 0.1015, 0.4533, 0.9921], ["O", 0.3176, 0.7003, 0.2238], ["O", 0.497, 0.4129, 0.2147], ["O", 0.7449, 0.5078, 0.2055], ["O", 0.6258, 0.7408, 0.6937], ["O", 0.0375, 0.1184, 0.7056], ["Ti", 0.1079, 0.6538, 0.8055], ["O", 0.0735, 0.0855, 0.9636], ["O", 0.9527, 0.4842, 0.9409], ["O", 0.1495, 0.0968, 0.196], ["O", 0.4596, 0.2109, 0.8282], ["O", 0.4094, 0.3817, 0.6987], ["Ti", 0.2309, 0.6868, 0.0997], ["O", 0.1704, 0.5251, 0.8675], ["Ti", 0.6478, 0.1768, 0.3721], ["Nb", 0.8929, 0.4729, 0.7606], ["O", 0.2492, 0.7639, 0.4523], ["O", 0.8452, 0.7628, 0.2798], ["O", 0.5799, 0.2179, 0.0517], ["O", 0.2091, 0.9747, 0.5914], ["O", 0.8641, 0.5534, 0.4168], ["O", 0.5707, 0.6693, 0.2211], ["O", 0.7037, 0.2535, 0.2477], ["O", 0.0992, 0.9138, 0.329], ["O", 0.5533, 0.5384, 0.7994], ["Ti", 0.8921, 0.7938, 0.962], ["O", 0.0471, 0.1249, 0.4435], ["Nb", 0.6415, 0.6716, 0.8352], ["Nb", 0.3385, 0.2396, 0.7029], ["Ti", 0.2376, 0.821, 0.2992], ["O", 0.5485, 0.7687, 0.9343], ["Ti", 0.7601, 0.9006, 0.3503], ["O", 0.749, 0.8287, 0.0566], ["O", 0.6574, 0.0936, 0.8584], ["O", 0.044, 0.6779, 0.2919], ["Ti", 0.3879, 0.8903, 0.9807], ["O", 0.4379, 0.955, 0.8407], ["O", 0.9495, 0.1882, 0.2139], ["Ti", 0.9924, 0.834, 0.2337], ["O", 0.7307, 0.0517, 0.3994], ["O", 0.8903, 0.6521, 0.0843], ["O", 0.9467, 0.4559, 0.1818], ["O", 0.7813, 0.092, 0.0614], ["O", 0.426, 0.117, 0.6401], ["O", 0.5118, 0.9026, 0.4382], ["Nb", 0.2751, 0.8259, 0.5949], ["O", 0.3232, 0.2364, 0.1027], ["O", 0.6364, 0.5066, 0.4161], ["Ti", 0.5923, 0.8534, 0.5731], ["O", 0.6401, 0.8878, 0.2478], ["O", 0.2194, 0.2123, 0.8117], ["O", 0.6679, 0.6126, 0.0201], ["O", 0.3358, 0.9345, 0.2868], ["O", 0.5137, 0.1119, 0.3141], ["O", 0.0394, 0.7358, 0.9143], ["O", 0.6656, 0.2876, 0.4865]]}, "structure_after_r2scan": {"lattice_angstrom": [[11.755, 0.229, 0.058], [0.229, 11.341, 0.331], [0.058, 0.331, 11.429]], "sites_fractional": [["Nb", 0.8501, 0.3054, 0.2261], ["O", 0.1284, 0.2944, 0.9916], ["O", 0.4841, 0.9027, 0.104], ["O", 0.7977, 0.7293, 0.8641], ["Nb", 0.0588, 0.2032, 0.8363], ["Ti", 0.6022, 0.5169, 0.2727], ["Ti", 0.7556, 0.4021, 0.4854], ["Ti", 0.0325, 0.0614, 0.3051], ["O", 0.4485, 0.3921, 0.9994], ["O", 0.8569, 0.3171, 0.3868], ["O", 0.762, 0.5184, 0.8563], ["Ti", 0.4902, 0.9692, 0.2845], ["O", 0.6436, 0.3324, 0.8585], ["O", 0.7147, 0.8195, 0.4803], ["O", 0.1458, 0.8032, 0.1527], ["Ti", 0.4997, 0.3934, 0.8492], ["Ti", 0.2092, 0.1408, 0.0629], ["O", 0.3106, 0.766, 0.9722], ["Nb", 0.807, 0.5198, 0.0321], ["O", 0.8913, 0.9437, 0.8898], ["O", 0.9544, 0.895, 0.0974], ["O", 0.0057, 0.3533, 0.7677], ["O", 0.1689, 0.5403, 0.0888], ["O", 0.2281, 0.2472, 0.5738], ["O", 0.9726, 0.6045, 0.7065], ["Nb", 0.6122, 0.7813, 0.1019], ["O", 0.8064, 0.4264, 0.6364], ["O", 0.8886, 0.1919, 0.894], ["Ti", 0.9201, 0.0348, 0.0033], ["Nb", 0.9067, 0.5885, 0.2776], ["Nb", 0.474, 0.2819, 0.131], ["O", 0.6112, 0.9883, 0.6397], ["O", 0.9082, 0.955, 0.3142], ["O", 0.2933, 0.0153, 0.0088], ["Nb", 0.5336, 0.079, 0.7558], ["Nb", 0.7281, 0.2077, 0.9511], ["O", 0.1935, 0.7487, 0.6995], ["Ti", 0.1399, 0.1227, 0.5701], ["O", 0.7889, 0.3448, 0.0528], ["O", 0.4318, 0.8122, 0.6255], ["Ti", 0.1038, 0.4548, 0.9841], ["O", 0.3213, 0.692, 0.2176], ["O", 0.5005, 0.404, 0.2341], ["O", 0.7475, 0.4986, 0.2103], ["O", 0.6319, 0.7408, 0.6953], ["O", 0.0464, 0.1195, 0.7004], ["Ti", 0.0955, 0.6591, 0.7905], ["O", 0.0735, 0.0862, 0.9666], ["O", 0.9508, 0.4831, 0.9379], ["O", 0.1475, 0.0945, 0.1978], ["O", 0.4537, 0.2188, 0.8283], ["O", 0.3903, 0.4089, 0.7159], ["Ti", 0.2336, 0.6873, 0.0926], ["O", 0.166, 0.5254, 0.8514], ["Ti", 0.6345, 0.1786, 0.3745], ["Nb", 0.8915, 0.4764, 0.7593], ["O", 0.2648, 0.7609, 0.4487], ["O", 0.8431, 0.7542, 0.2802], ["O", 0.5856, 0.2012, 0.0528], ["O", 0.2311, 0.9877, 0.5785], ["O", 0.865, 0.5316, 0.4197], ["O", 0.569, 0.6679, 0.2265], ["O", 0.6934, 0.2608, 0.2509], ["O", 0.1034, 0.9026, 0.3317], ["O", 0.5366, 0.551, 0.8248], ["Ti", 0.8888, 0.7918, 0.9619], ["O", 0.0568, 0.1306, 0.4382], ["Nb", 0.6374, 0.671, 0.8436], ["Nb", 0.3396, 0.2611, 0.6992], ["Ti", 0.2464, 0.8177, 0.2915], ["O", 0.5483, 0.7804, 0.9369], ["Ti", 0.7581, 0.894, 0.3467], ["O", 0.7473, 0.8313, 0.0552], ["O", 0.6655, 0.1033, 0.8422], ["O", 0.0418, 0.6626, 0.2938], ["Ti", 0.3929, 0.8978, 0.972], ["O", 0.4428, 0.9697, 0.8276], ["O", 0.9394, 0.1709, 0.2084], ["Ti", 0.9939, 0.8244, 0.2423], ["O", 0.7177, 0.0477, 0.3914], ["O", 0.8899, 0.6452, 0.0867], ["O", 0.947, 0.441, 0.1874], ["O", 0.7805, 0.0857, 0.0611], ["O", 0.4443, 0.1562, 0.6255], ["O", 0.5058, 0.9195, 0.4323], ["Nb", 0.2838, 0.8284, 0.5883], ["O", 0.3304, 0.2216, 0.1214], ["O", 0.6393, 0.5008, 0.4241], ["Ti", 0.5876, 0.855, 0.571], ["O", 0.636, 0.8889, 0.2444], ["O", 0.2216, 0.2104, 0.8076], ["O", 0.6675, 0.6145, 0.0265], ["O", 0.3375, 0.9365, 0.2742], ["O", 0.5042, 0.1342, 0.2857], ["O", 0.0371, 0.7338, 0.9087], ["O", 0.6621, 0.2745, 0.4954]]}, "run_times": ["r²SCAN and HSE06 on the channel's crystal in our DFT code (4 atoms): 11 s on 16 vCPUs (Intel Xeon).", "melt, quench and vibrations of the glass with PET-MAD, 6 runs (96 atoms): 1,550 to 1,651 s each on 4 vCPUs (AMD EPYC).", "r²SCAN relaxation of the glass in our DFT code, 6 runs (96 atoms): 234 to 542 s each on 16 vCPUs (AMD EPYC).", "levels of the glass in our DFT code, once with HSE06 and twice with dielectric-dependent PBE0, 6 runs (96 atoms): 279 to 1,022 s each on 16 vCPUs (AMD EPYC, Intel Xeon).", "melt and quench of the insulator on the channel with PET-MAD, 10 runs (289 atoms): 921 to 1,795 s each on 16 vCPUs (AMD EPYC).", "r²SCAN relaxation of the stack in our DFT code, 10 runs (379 atoms): 476 to 1,915 s each on 16 vCPUs (AMD EPYC, Intel Xeon)."]}